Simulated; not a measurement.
{"formula": "Fr2YbF4", "space_group": "I4/mmm", "property": "magnetic ground state among collinear orders", "method": {"name": "r²SCAN", "program": "dft", "known_error": "On compounds of Ce, Yb and the actinides in our tests, it told rightly whether a magnet has a net moment or is an antiferromagnet in 29 of 41, and gave moments to 30 of 43 that have no magnetic order."}, "notes": ["The moments are spins alone, and a site's is that within a sphere whose radius is about 0.4 of its atom's shortest bond.", "The values with spin–orbit coupling rest on a further run, with no atom moved and the spins started along c. All the others leave it out.", "Nearly all the compounds of Fr from which the hull is built are copies of like elements' compounds, so a missing competing phase is likelier than usual.", "r²SCAN binds trivalent Yb too weakly, by about 0.6 eV for each Yb atom beyond its usual error, and divalent YbCl₂ by 0.4, in our tests against measurement.", "r²SCAN can give a metal moments that are too large, or that the real one lacks, and can choose the wrong order."], "caution": "Some of these results are doubtful; see the notes after them.", "structure": {"cell": {"a": 4.587, "c": 15.45}, "sites": [["Fr", "4e", 0, 0, 0.3486], ["Yb", "2a", 0, 0, 0], ["F", "4c", 0, 0.5, 0], ["F", "4e", 0, 0, 0.147]], "relaxed_in": "r²SCAN", "starting_structure": "a guess, made by putting other elements into another crystal's structure, with its cell estimated from like compounds, by learned potentials and a fit to DFT's volumes"}, "values": {"magnetic_order": "ferromagnetic", "kind_of_order_is_decided_in_this_method": false, "net_moment_μB_per_formula_unit": 0.14, "magnetisation_T": 0.01, "site_moments_μB": {"Yb": 0.14}, "spin_polarisation_at_fermi_level_percent": -96, "with_spin_orbit": {"net_spin_moment_μB_per_formula_unit": 0.05}, "without_it_on_the_same_k_points": {"net_spin_moment_μB_per_formula_unit": 0.15}, "list_of_orders": [{"order": "parallel spins", "energy_meV_per_magnetic_atom": 0}, {"order": "no moments", "energy_meV_per_magnetic_atom": 13.2}]}, "ground_state": {"method": "r²SCAN", "program": "dft", "energy_above_hull_meV_per_atom": 0}, "notes_on_the_results": {"notes": ["By their coarse meshes of k-points, the list's energies can be several meV off.", "The polarisation is averaged over about 0.1 eV, and is negative since it favours the minority spin.", "One spin's valence bands overlap the other's conduction bands, or nearly do, so the crystal isn't a half-metal. For that and for its polarisation, the Fermi level is found with no smearing, since smearing would put it beyond both of those edges.", "The magnetic order is undecided, since no order with opposed spins was tried. The values are for parallel spins. The pairs that F bridges at over 140° are Yb–F–Yb at 4.59 Å (180°).", "This is the lowest state found from two collinear starts. The list's distances and energies, per Yb, are from rougher runs with fewer k-points, on the structure relaxed from parallel spins. With the full k-points, and relaxed only where that promised a gain, the best other state lies 10.6 meV per Yb higher.", "r²SCAN puts ytterbium's filled 4f states too high, which often closes a gap, and then makes its magnetic order and spin polarisation unreliable. In that functional the crystal's electrons nearly fill whole bands, so the real one may well be a semiconductor.", "Its moment on Yb probably comes from its 4f states lying too high, since divalent Yb has none."]}}